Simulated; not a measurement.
{"film": "amorphous Ga–Zn oxide (Ga:Zn = 1:5)", "defect": "one added H", "series": "Added H atoms in amorphous Ga–Zn oxide (Ga:Zn = 1:5), from site to site", "method": "Plane-wave PAW DFT in our DFT code, at the one k-point (¼, ¼, ¼) and at the film's own fixed lattice. r²SCAN found the structures, with the middle of a smooth cutoff at 330 eV in the searches and then at 540 eV. HSE06, DD-PBE0 and HISS are single points at those structures, at 510 eV. DD-PBE0 has 1/ε∞ = 0.288 of exact exchange, by the film's calculated ε∞, and HISS is a double range-separated hybrid. An even number of electrons was relaxed without spin, and then tested for a lower magnetic state in r²SCAN, but in the hybrids only at saddles with a narrow gap. \"HSE06, relaxed\" is no single point, but has each structure converged again in HSE06. At each charge DFT relaxed starting structures about the site, and for a full shell that stayed there a learned potential proposed more. The lowest form at the site was taken, which needn't be the lowest in the cell. Where hops were searched, it then settled, step by step, into any lower minimum that it reaches with its electrons kept, either over less than 0.2 eV or, if that minimum is no hop away, by a way no higher than its lowest hop. Values are for the settled form unless they say otherwise. H was searched throughout one sphere, of radius 3.5 Å about an O, so its forms lie at different places. At +1 it's a hydroxyl. At −1 it was searched as H⁻ on metal, and separately as a hydroxyl beside two electrons that metals trap within 4.2 Å of the H, and a level takes the lower of those in each method unless it says otherwise. That second search mostly began by drawing two metals together as the O between them made way. It had no learned potential, hops or settling, so how fast its form arises is unknown, and charge 0 wasn't started from it. A formation energy has the Fermi level at the conduction edge, counts O from ½O₂ and H from ½H₂ at rest, and has Kumagai and Oba's correction for a charge's images. A level (q/q′) is the Fermi level at which those charges tie. Levels are counted from the same method's conduction edge in the perfect cell, with its atoms at rest, so a negative one is in the gap and a positive one in the band. That edge is at Γ, from a 2×2×2 mesh. Electrons that spread over more than a quarter of the atoms are the band's, and give no value. Atoms' shares and charges, lengths and harmonic wavenumbers are r²SCAN's. A free energy adds the ideal gas and three modes for each atom that comes or goes, and no other change in the film's vibrations or edges. To see whether the glass itself had relaxed, each full shell's form was undone, with any missing O put back in the best of up to 25 holes. A form one hop away wasn't, and may include such a gain. It's the end of one of the lowest few hops, and others may end lower. In, Ga and Zn count as bonded to O within 2.65, 2.35 and 2.5 Å, and to H within 2.45, 2.2 and 2.25. A bond to O is broken or made if it passes that by 0.15 Å on both sides. Coordinates are in Å from the O, the vacant site, the H or the middle of two H.", "film's_making": "The film is modelled by 7 cubic, periodic and stoichiometric cells of 150 atoms, with no surface and no hydrogen of their own. A learned potential cooled each from a melt, at 30 K/ps from 1,900 to 700 K, at no pressure. Most compositions were cooled more slowly, but those like this one then tend to crystallise. 1 more of this film's cells was dropped for beginning to crystallise. r²SCAN relaxed the cells to zero pressure, though a cube keeps a shear stress of about 1 GPa, and aged them: it put a vacancy (neutral, and +2) or a proton at each O, or a hydride beside each metal atom, relaxed, undid that and relaxed again, and kept any form that was over 0.04 eV lower with no O–O or metal–metal bond. A wider search can still find lower ones. A sputtered or ALD film isn't made so, and its structure may differ.", "known_errors": "At 34 sites r²SCAN's search was repeated with twice the effort and another seed. Of their 60 forms, 49 kept their energy within 0.05 eV. Seven came out lower, by up to 0.4 eV (about 30% of r²SCAN's gap), and four higher, by up to 0.75. Forms in five compositions were relaxed again in cells eight times as large, in r²SCAN at the lower cutoff and with no new search. Some bare vacancies then gave their electrons to the band, and fell by 0.4 to 1.5 eV (30% of r²SCAN's gap or more), so the small cell can hold forms that a film wouldn't. They were all three neutral ones whose filled level lay within 0.3 eV of the conduction edge, three of 13 from there to 0.7, and seven of nine at +1 within 0.6, but none of 13 deeper forms. With electrons kept at the defect, 39 levels moved by 0.05 eV (root mean square; 4% of that gap), and 81 formation energies by 0.06, but 20 others, in which more than five atoms move over 0.5 Å, by 0.18 (15%). At the same structures, 16 r²SCAN levels differed in VASP by 0.04 eV, and 40 formation energies by 0.07 (root mean squares; 3 and 5% of the gap). From each method's conduction edge, 29 levels lay on average 0.57 eV higher in r²SCAN than in the RPA with G₀W₀'s edge, and 0.40 higher in HSE06 (19 and 14% of G₀W₀'s gap). DD-PBE0's and HISS's differed from the RPA's by 2 and 5% of it (root mean squares), though their gaps are 17% wider. Those tests were made before the hydroxyl was searched at −1. With about twice the starts its energy stayed within 0.05 eV at 17 of 24 sites, fell at six, by up to 0.3 eV (about 25% of r²SCAN's gap), and rose at one, by 0.4. A site then also starts from the whole cell's other minima, which lowered about one in eight, by a median of 0.3 eV and up to 1.2. Others may be missed by as much. In cells eight times as large, 20 forms with two electrons trapped beside one H were relaxed again too. Five of the nine whose filled level lay over r²SCAN's conduction edge or within 0.3 eV of it gave them to the band, but none of 11 deeper ones. With their electrons kept, their levels moved by 0.05 eV (root mean square; 3% of r²SCAN's gap). With the hydroxyl, 13 r²SCAN levels differed in VASP by 0.02 eV (2% of the gap), and 11 lay on average 0.57 eV over the RPA's, HSE06's 0.36 over, DD-PBE0's 0.04 under and HISS's 0.06 over (19, 12, 1 and 2% of G₀W₀'s gap). The correction for images puts its whole charge at the H, which by a model of two point charges lowers its level by about 0.02 eV.", "lab_check": "We found no measured thermodynamic level or formation energy of this defect in an amorphous film, so those and their trends with composition are unchecked. r²SCAN and HSE06 make H a shallow donor in crystalline ZnO, In₂O₃ and β-Ga₂O₃, as H or muonium is observed to be, while DD-PBE0 and HISS put its (+1/−1) level 0.3 eV under β-Ga₂O₃'s conduction edge. In dense amorphous InGaZnO₄ each method makes the lowest H⁺ stabler than the lowest H⁻ up to the conduction edge, in all eight cells, and in HSE06 no neutral atom was stable at any of 58 sites, as measured carriers and muons imply. A hydroxyl beside two trapped electrons, which was searched after that check, is stabler than the cell's lowest H⁺ at the edge in one of them in DD-PBE0 and HISS, and in none in r²SCAN or HSE06. With no bar set, H⁻'s filled level there (at the 50 or so sites where it stood out from the valence band) was on average 27% shallower in HSE06 than a measured state that grows with H but may be OH's, and 3 to 6% deeper in HISS and DD-PBE0. Five of hydrogen's harmonic wavenumbers in crystalline ZnO and In₂O₃ were 5.3% from measured ones in r²SCAN (root mean square, with the stretches' anharmonicity taken out), which just misses our bar of 5%. HSE06's gap of amorphous InGaZnO₄ is 21% under measured ones, and DD-PBE0's and HISS's are 8 to 9% over.", "cell": {"atoms": "Ga12 Zn60 O78", "side_Å": 12.29, "film's_density_g/cm³": 5.27}, "site": "cell 7, site 113, an O that was chosen at random, apart from its cell's others, but its defect then led to a lower form of the cell, in which it needn't be a typical one", "cell's_gap_eV": {"r²SCAN": 1.17, "HSE06": 2.37, "DD-PBE0": 3.44, "HISS": 3.24, "HSE06, relaxed": 2.4}, "calculated_static_permittivity_in_the_correction": 11.1, "charges": [{"charge": "+1", "starting_structures": "54, of which 16 went to another place or bonding", "hydrogen_is": "a hydroxyl", "hydrogen": [{"nearest_O_Å": 0.977, "next_O_Å": 1.91, "between_those_O_Å": 2.82, "nearest_O's_metals": "Zn at 1.98 Å (4 O), Zn at 2.07 Å (5 O), Zn at 2.40 Å (5 O)", "Bader_charge_e": 0.59}], "from_the_chosen_site_Å": 3.04, "film's_change": {"furthest_move": "Zn by 1.18 Å", "move_over_0.5_Å": "1 Zn", "bonds_broken": "1 Zn–O", "bonds_made": "1 Zn–O"}, "atoms_within_3.5_Å_xyz": "H 0.00 0.00 0.00; O -0.20 -0.95 0.14; O 1.07 1.58 0.13; Zn 0.60 -1.43 1.89; Zn 1.51 0.85 -1.79; Zn -2.13 -1.44 -0.41; Zn 1.83 -2.01 -0.61; O 1.45 -0.97 -2.20; Zn 2.52 0.61 1.07; Zn -0.22 2.54 1.31; O -2.74 0.37 -1.16; O 0.06 1.88 -2.58; O 1.96 -0.29 2.72; Zn -3.10 1.08 0.81; O -3.02 -0.83 1.39; Zn 0.47 3.19 -1.23; O -0.46 1.68 3.00", "H's_wavenumbers_cm⁻¹": [3492, 984, 836], "formation_energy_eV": {"r²SCAN": -1.34, "HSE06": -1.13, "DD-PBE0": -0.71, "HISS": -0.87, "HSE06, relaxed": -1.12}, "of_which_the_images'_correction_in_r²SCAN_eV": 0.13}, {"charge": "0", "searched_without": "any start from the hydroxyl beside trapped electrons, which with one electron may be a form too, and the lowest", "starting_structures": "2, of which 2 gave electrons to the conduction band", "no_form": "r²SCAN found none here, and the hybrids weren't tried."}, {"charge": "−1", "searched_as": "H⁻ on metal", "starting_structures": "45, of which 12 went to another place or bonding and 5 gave electrons to the conduction band", "hydrogen_is": "H on metal", "hydrogen": [{"nearest_O_Å": 2.555, "its_metals": "Zn at 1.64 Å (3 O), Zn at 1.70 Å (3 O)", "Bader_charge_e": -0.43}], "from_the_chosen_site_Å": 1.58, "film's_change": {"furthest_move": "Zn by 1.32 Å", "move_over_0.5_Å": "1 Zn and 4 O", "bonds_broken": "4 Zn–O", "bonds_made": "3 Zn–O"}, "atoms_within_3.5_Å_xyz": "H 0.00 0.00 0.00; Zn -0.12 1.46 -0.74; Zn -1.15 -0.92 -0.84; Zn -0.35 -1.45 1.94; Zn 2.17 0.43 1.05; O -1.66 -0.02 1.94; O 1.74 1.90 -0.20; O 0.23 -1.55 -2.14; O -1.25 -2.40 0.40; O 1.56 -0.98 2.29; O -1.65 2.47 -0.10; Zn -2.79 0.84 0.70; O -2.83 0.08 -1.12; Zn 2.01 -1.89 -1.35; O 0.32 1.57 -2.64; O 3.02 -0.93 -0.02", "H's_wavenumbers_cm⁻¹": [1548, 1197, 616], "highest_filled_Kohn–Sham_level_with_over_8%_on_H,_where_near_or_over_the_valence_edge_eV": {"DD-PBE0": -3.17, "HISS": -2.97, "HSE06, relaxed": -2.11}, "formation_energy_eV": {"r²SCAN": 0.71, "HSE06": 0.44, "DD-PBE0": -0.02, "HISS": 0.04, "HSE06, relaxed": 0.44}, "of_which_the_images'_correction_in_r²SCAN_eV": 0.12, "to_add_for_a_free_energy_eV": {"for its H, against 0.05 bar of H₂": {"100 °C": 0.32}}}, {"charge": "−1", "searched_as": "a hydroxyl beside two trapped electrons", "starting_structures": "88, of which 31 gave electrons to the conduction band and 23 went to another place or bonding", "hydrogen_is": "a hydroxyl", "hydrogen": [{"nearest_O_Å": 0.965, "next_O_Å": 2.69, "between_those_O_Å": 3.09, "nearest_O's_metals": "Zn at 2.05 Å (4 O), Zn at 2.13 Å (4 O), Zn at 2.47 Å (5 O)", "Bader_charge_e": 0.54}], "trapped_electrons": {"of_the_highest_filled_level": "Ga with 3 O has 17% (and gains 0.73 e), Zn with 3 O has 15% (and gains 0.44 e)", "closest_of_those_metals": "Ga–Zn at 2.43 Å, against 3.02 in the perfect film"}, "from_the_chosen_site_Å": 2.96, "film's_change": {"furthest_move": "O by 2.40 Å", "move_over_0.5_Å": "6 O, 5 Zn and 2 Ga", "bonds_broken": "1 Ga–O and 6 Zn–O", "bonds_made": "1 Ga–O and 6 Zn–O"}, "atoms_within_3.5_Å_xyz": "H 0.00 0.00 0.00; O -0.65 -0.50 -0.51; Zn 0.46 -2.09 -1.14; Zn 0.91 2.15 -1.04; O -0.73 2.58 -0.20; Zn -0.83 0.04 -2.56; Zn 0.24 0.35 2.67; Zn -2.35 1.30 -0.53; Ga -1.84 -0.68 1.96; O 2.26 -1.29 -1.18; O 2.15 0.19 2.07; O 2.60 1.55 -0.34; O 0.73 1.21 -2.75; Zn 3.22 -0.33 0.26; O -3.22 0.15 0.91; O 0.07 -1.57 -3.05; Zn -1.07 2.86 1.70", "H's_wavenumbers_cm⁻¹": [3732, 738, 577], "trapped_electrons'_Kohn–Sham_level_eV": {"r²SCAN": -0.79, "HSE06": -1.59, "DD-PBE0": -2.56, "HISS": -2.21, "HSE06, relaxed": -1.58}, "formation_energy_eV": {"r²SCAN": 0.6, "HSE06": 0.4, "DD-PBE0": 0.0, "HISS": 0.26, "HSE06, relaxed": 0.38}, "of_which_the_images'_correction_in_r²SCAN_eV": 0.09, "relaxed_at_+1,_in_r²SCAN_at_the_lower_cutoff": {"over_the_form_given_at_+1_eV": 0.9, "film's_furthest_atom_from_its_first_place_Å": 2.25}}], "level_(+1/−1)_from_the_conduction_edge_eV": {"r²SCAN": 0.97, "HSE06": 0.76, "DD-PBE0": 0.34, "HISS": 0.46, "HSE06, relaxed": 0.75}, "that_level_with_each_form_at_−1_eV": {"searched as H⁻ on metal": {"r²SCAN": 1.02, "HSE06": 0.79, "DD-PBE0": 0.34, "HISS": 0.46, "HSE06, relaxed": 0.78}, "searched as a hydroxyl beside two trapped electrons": {"r²SCAN": 0.97, "HSE06": 0.76, "DD-PBE0": 0.35, "HISS": 0.57, "HSE06, relaxed": 0.75}}, "stable_charge_at_the_conduction_edge,_before_any_hop": {"r²SCAN": "+1", "HSE06": "+1", "DD-PBE0": "+1", "HISS": "+1", "HSE06, relaxed": "+1"}, "those_methods_agree_on_it": true, "notes": ["Adding this defect and undoing it lowered the cell by 0.85 eV in r²SCAN, so the search began again from the lower cell, in which the chosen O may have moved, and all values are counted from that.", "In the second form at −1, the film doesn't go back once the defect is undone, but in r²SCAN stays 0.19 eV over where it began."], "note_on_the_runs": "A run of rough relaxations has up to four, with the time of all and the steps of the longest.", "run_times": ["rough r²SCAN relaxations of a search, in our DFT code, 113 runs (150 to 151 atoms): 44 to 2,210 s each on 4 vCPUs (AMD EPYC, Intel Xeon).", "relaxations with a learned potential, and not DFT, 6 runs (151 atoms): 5 to 7 s each on one shared H100.", "r²SCAN relaxation and single point, in our DFT code, 7 runs (150 to 151 atoms): 124 to 434 s each on 8 vCPUs (AMD EPYC, Intel Xeon).", "single points in HSE06, DD-PBE0, HISS, with the search for lower states, in our DFT code, 4 runs (150 to 151 atoms): 37 to 44 s each on one H100.", "HSE06 relaxation and single point, in our DFT code, 4 runs (150 to 151 atoms): 20 to 27 s each on one H100.", "r²SCAN force constants by finite differences, in our DFT code, 3 runs (151 atoms): 404 to 1,221 s each on 8 vCPUs (Intel Xeon).", "the molecule H₂ in each method, in our DFT code (2 atoms): 46 s on one H200.", "rough r²SCAN relaxations of a search, in our DFT code (150 atoms): 8 s on one H200.", "single points in r²SCAN, HSE06, DD-PBE0, HISS, with the search for lower states, in our DFT code (150 atoms): 98 s on one H100.", "single points in HSE06, with the search for lower states, in our DFT code (150 atoms): 35 s on one H100.", "r²SCAN relaxation and single point, in our DFT code (150 atoms): 10 s on one H200."]}